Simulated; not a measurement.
{"formula": "La4As2S9", "space_group": "Pbcn", "property": "relaxed structure and formation energy", "method": {"name": "r²SCAN+rVV10", "program": "dft"}, "notes": ["A learned potential took the relaxation's first steps, and DFT finished it. No distortion of lower symmetry was looked for, except any that an order of spins or orbitals brings, so the crystal may be unstable against one.", "The hull is built from a list of measured and predicted phases of these elements, in the same method. Most of those were relaxed by a learned potential and then loosely by DFT, which in a few left the potential's cell as it was.", "A label such as La1 counts that element's sites, in the structure's order.", "The formation energy is relative to double hcp La, grey As and orthorhombic S₈.", "Our list of phases has no other structure of this formula, so none was compared.", "The gap in r²SCAN+rVV10 is typically 20 to 30% too narrow, by our tests."], "values": {"formation_energy_eV_per_atom": -1.782, "energy_above_hull_meV_per_atom": 0, "cohesive_energy_eV_per_atom": 5.16, "band_gap_eV": 2.27, "gap_is_direct": true, "least_direct_gap_eV": 2.27, "density_g_per_cm3": 4.39, "volume_Å3_per_atom": 25.09, "magnetic_order": "none", "dimensions_of_bonding": 3, "is_polar": false, "nearest_neighbours_Å": {"As–S": 2.24, "La–S": 2.86}, "neighbours": {"La1": "8 S at 2.87 to 3.28 Å and 2 As at 3.65 and 3.67 Å [1 more As at 3.80 Å]", "La2": "7 S at 2.86 to 3.05 Å", "As": "3 S (1 at 2.24, 1 at 2.27 and 1 at 2.28 Å) and 4 La at 3.65 to 3.80 Å", "S1 and S5": "4 La at 2.86 to 2.93 Å", "S2, S3 and S4": "1 As at 2.24 to 2.28 Å and 3 La at 2.91 to 3.28 Å"}, "lowest_mixture_of_other_formulas": [{"formula": "LaS2", "space_group": "Pnma", "share_of_atoms": 0.6, "formation_energy_eV_per_atom": -2.184, "structure_is_from": "the Materials Project"}, {"formula": "LaAsS3", "space_group": "P2_1/m", "share_of_atoms": 0.333, "formation_energy_eV_per_atom": -1.39, "structure_is_by_analogy": true}, {"formula": "As", "share_of_atoms": 0.067}], "energy_above_that_mixture_meV_per_atom": -8}, "structure": {"cell": {"a": 29.626, "b": 7.102, "c": 7.155}, "sites": [["La", "8d", 0.0565, 0.2048, 0.0435], ["La", "8d", 0.2066, 0.2941, 0.3156], ["As", "8d", 0.0956, 0.3048, 0.5694], ["S", "4c", 0, 0.9382, 0.25], ["S", "8d", 0.0405, 0.4158, 0.3852], ["S", "8d", 0.1196, 0.0758, 0.369], ["S", "8d", 0.1429, 0.4492, 0.0185], ["S", "8d", 0.2361, 0.0006, 0.0672]], "relaxed_in": "r²SCAN+rVV10", "before_relaxation": {"source": "a guess, made by putting other elements into another crystal's structure, and relaxing or resizing it with learned potentials", "space_group": "Pbcn", "cell": {"a": 29.779, "b": 7.126, "c": 7.22}, "sites": [["La", "8d", 0.0564, 0.2052, 0.0418], ["La", "8d", 0.2059, 0.2907, 0.3215], ["As", "8d", 0.0954, 0.3085, 0.5666], ["S", "4c", 0, 0.9407, 0.25], ["S", "8d", 0.0407, 0.4169, 0.3832], ["S", "8d", 0.119, 0.0778, 0.3693], ["S", "8d", 0.1426, 0.4463, 0.0203], ["S", "8d", 0.2372, 0.0005, 0.0742]]}}, "notes_on_the_results": {"notes": ["Through its 8 S, La1 shares a face with 1 La, edges with 5 La and 2 As, and corners with 5 La and 2 As. Through its 7 S, La2 shares edges with 7 La and 1 As, and corners with 4 La and 1 As. Through its 3 S, As shares edges with 3 La, and corners with 3 La.", "The relaxed crystal is itself among the listed phases, one built by analogy with a form of Pr₄As₂S₉.", "No moments survive from a start with parallel spins.", "The band gap is direct, at Γ."], "on_the_method": {"known_error": "On compounds with a large volume per atom in our tests, it missed measured formation enthalpies by 0.06 eV per atom and volumes by 1.7% on average. Its competing phases and elements may have used any of our builds. Put on one zero, their energies agreed within 0.13 meV per atom in nine of ten, but about one magnetic run in fifty ended in another state."}}, "run_times": {"relaxation_and_ground_state": ["The learned potential PET-MAD, first guess at the structure, which DFT may not use (60 atoms): 16 s on 4 vCPUs (AMD EPYC).", "r²SCAN+rVV10 single point, 2 runs (60 atoms): 20 s (30 k-points) and 37 s (12 k-points, spin-polarised) on 16 vCPUs.", "r²SCAN+rVV10 relaxation (60 atoms, 12 k-points, 7 steps): 78 s on 16 vCPUs (Intel Xeon).", "r²SCAN+rVV10 single point with band energies, 2 runs (60 atoms, 12 k-points): 24 s (bands at 10 k-points) and 39 s (bands at 25 k-points) on 16 vCPUs (AMD EPYC).", "Together these used 54 vCPU-minutes."]}}